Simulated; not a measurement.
{"formula": "Nb2NiAu", "space_group": "P4/mmm", "property": "electric field gradients and quadrupole couplings", "method": {"name": "r²SCAN", "program": "our DFT code", "known_error": "These runs use our DFT code's usual PAW data, as the ground state did."}, "notes": ["The gradients are for atoms at rest. Vzz is the tensor's principal value of largest size. A coupling is the size of eQVzz/h, for the isotope's tabulated quadrupole moment Q (Stone, IAEA, INDC(NDS)-0833, 2021).", "Spin–orbit coupling is left out, which can move the gradients at and beside Au. In our tests it moved some heavy elements' by next to nothing, and Bi's in Bi₂Se₃ by over half.", "The gradients are those of the magnetic state, whose order, uneven filling of the orbitals or slight distortion can give a site a gradient or an asymmetry that the structure's symmetry forbids. Where it makes a site's atoms differ, the largest is given. An NQR line leaves out the hyperfine field of that order, which would split it."], "caution": "Some of these results are doubtful; see the notes after them.", "structure": {"cell": {"a": 3.904, "c": 4.121}, "sites": [["Nb", "2e", 0, 0.5, 0.5], ["Ni", "1a", 0, 0, 0], ["Au", "1c", 0.5, 0.5, 0]], "relaxed_in": "r²SCAN", "starting_structure": "a calculated one from the Alexandria database"}, "values": {"sites": {"Nb": {"Vzz_1e21_V_per_m2": -1.83, "asymmetry": 0.44, "isotope": "93Nb", "quadrupole_coupling_size_MHz": 14.2, "highest_NQR_line_MHz": 2.33}, "Ni": {"Vzz_1e21_V_per_m2": -3.02, "asymmetry": 0.0, "isotope": "61Ni", "quadrupole_coupling_size_MHz": 11.8, "highest_NQR_line_MHz": 5.92}, "Au": {"Vzz_1e21_V_per_m2": -14.6, "asymmetry": 0.0, "Vzz_axis": "along c", "isotope": "197Au", "quadrupole_coupling_size_MHz": 193, "highest_NQR_line_MHz": 96.4}}}, "ground_state": {"method": "r²SCAN", "program": "our DFT code", "energy_above_hull_meV_per_atom": 89, "magnetic_order": "antiferromagnetic", "kind_of_order_is_decided_in_this_method": false}, "notes_on_the_results": {"notes": ["By Löwdin's projections in our DFT code, Au's d orbitals hold 9.46 electrons, and dxy + dx²−y² − (dxz + dyz)/2 − dz² is +0.05, with z along the axis of Vzz. These counts move charge from anions to cations, so they compare only between sites with like neighbours, and to about 0.03 electron. A positive imbalance makes Vzz more positive, but uneven p orbitals, which aren't counted, often outweigh it.", "The gradient at Au is less sure than the known error says. Those of linear gold(I) were 11 to 38% too small, and those of square-planar gold(III) up to 1.9 mm/s off, most of all where the measured one is near zero.", "The gradient at Ni is less sure than the known error says. In our repeats of gradients over 0.3 × 10²¹ V/m² that passed our other checks, our DFT code's and VASP's sizes differed by over a quarter at 17 of 48 sites of Ni, against 4% of the sites of most other elements.", "At Nb and Ni, a coarser mesh of k-points may change the gradient by up to a quarter, or by 0.04 × 10²¹ V/m² where it is small.", "The remaining notes are on the crystal's structure and ground state.", "The magnetic order is undecided, since the lowest states are too close to rank with confidence. Only some starts reach its moments, and DFT often gives such a metal moments that the real one lacks, so this one's may not be real."]}, "run_times": {"this_property": ["Our DFT code, r²SCAN single point with electric field gradients (8 atoms, 15×15×15 k-mesh, spin-polarised): 3.2 min on 16 vCPUs (Intel Xeon).", "Our DFT code, r²SCAN single point with electric field gradients on a coarser k-mesh as a check, 2 runs (8 atoms, 1,600 k-points, spin-polarised): 4.4 to 5.1 min each on 4 vCPUs (Intel Xeon).", "Our DFT code, r²SCAN search for the lowest filling of the orbitals with electric field gradients on a coarser k-mesh as a check (8 atoms, 1,600 k-points, spin-polarised): 4.0 min on 4 vCPUs (Intel Xeon).", "Our DFT code, r²SCAN single point (8 atoms, 12×12×12 k-mesh, spin-polarised): 29 s on 16 vCPUs (AMD EPYC).", "Together these used 1.9 vCPU-hours."]}}